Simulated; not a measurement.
{"formula": "NiRuSe4", "space_group": "P2_1/c", "property": "orbital make-up of the electronic states", "method": {"name": "r²SCAN, with Löwdin's projections of the states", "program": "our DFT code", "known_error": "In our tests on 61 crystals, our DFT code and VASP agreed within 0.05 eV on a centre and 1 point on a share nine times in ten, but another choice of orbitals often changes a share by 10 to 60% of itself, and typically moves a centre by 0.1 eV, or by 0.3 for an early metal's d and 0.7 for a metal's p."}, "notes": ["Our DFT code projects the states on free atoms' orbitals, made orthogonal by Löwdin's method, and our own script averages over energy, so counts and shares are approximate.", "A shell's centre is the mean energy of the middle 80% of its filled states, over all its element's atoms, and its marks are the means around their 10% and 90% points. Its count includes its share of the bonds, so a formally empty shell has one too.", "Energies are from the valence-band top, and states are counted down to −12 eV, or −17 for Se 4p. A shell may have gaps between its marks, so its centre is a mean and needn't be a level. Weight in a distant band can pull a mark far out, and the centre too.", "The shares of the highest filled and the lowest empty state are means over any states that are degenerate with them. Those within 0.3 eV can differ, since a flatter band nearby can outweigh that state.", "The rest of the states lies in shells that aren't named, such as most elements' outer s, or in no orbital, as between the atoms. Most metals' empty p shells aren't projected on, so their neighbours' counts and shares take in part of that weight.", "These states are calculated without spin–orbit coupling, which would split Se 4p.", "The remaining notes are on the crystal's structure and ground state.", "r²SCAN's large moments can open a gap in a chalcogenide or pnictide of Fe, Co or Ni that is really a metal, as FeSe is, though a real gap may also be over twice as wide.", "r²SCAN can choose the wrong magnetic order, or give one to a crystal that really has none."], "structure": {"cell": {"a": 6.002, "b": 6.006, "c": 6.004, "beta": 90.21}, "sites": [["Ni", "2a", 0, 0, 0], ["Ru", "2d", 0.5, 0, 0.5], ["Se", "4e", 0.1194, 0.115, 0.3866], ["Se", "4e", 0.3871, 0.6204, 0.3789]], "relaxed_in": "r²SCAN", "starting_structure": "a calculated one, made by putting other elements into a structure from the Materials Project or the Crystallography Open Database and relaxing it with the learned potential PET-OMat"}, "values": {"filled_shells": {"Ni 3d": {"electrons_per_atom": 8.6, "centre_eV": -2.84, "lower_mark_eV": -4.7, "upper_mark_eV": -1.7}, "Ru 4d": {"electrons_per_atom": 7.2, "centre_eV": -2.51, "lower_mark_eV": -5.5, "upper_mark_eV": -1.0}, "Se 4p": {"electrons_per_atom": 4.3, "centre_eV": -4.51, "lower_mark_eV": -7.1, "upper_mark_eV": -1.7}}, "shares_within_0.3_eV_of_the_valence_band_top_percent": {"Ru 4d": 41, "Se 4p": 41, "Ni 3d": 13, "the rest": 5}, "shares_within_0.3_eV_of_the_conduction_band_bottom_percent": {"Se 4p": 67, "Ni 3d": 13, "Ru 4d": 11, "the rest": 9}, "shares_of_the_highest_filled_state_percent": {"Ru 4d": 45, "Se 4p": 42, "Ni 3d": 9, "the rest": 4}, "shares_of_the_lowest_empty_state_percent": {"Se 4p": 91, "the rest": 9}}, "ground_state": {"method": "r²SCAN", "program": "our DFT code", "energy_above_hull_meV_per_atom": 8, "magnetic_order": "antiferromagnetic"}, "run_times": {"this_property": ["Our DFT code, r²SCAN single point with density of states (12 atoms, 5×5×5 k-mesh, 9×9×9 k-mesh for the density of states, spin-polarised): 1.7 min on 16 vCPUs (AMD EPYC)."]}}